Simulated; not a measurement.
{"series": "A free film of hexagonal (P-3m1) La2O3 with (01-11) faces, 6 layers of cations thick, in a 2×1 cell, at its crystal's own lattice, with n × (O replaced by 2 F) on each face of the cell", "what_changes": "the number n", "about": "These values are gathered from the members' own records, and the series may have further members that aren't given here. A pair of members is compared in the methods that have both. The methods disagree on it if two put it in opposite orders, each by more than any stated margin, and it's otherwise too close to tell if one is within that margin. Signs are counted likewise. A percentage is null where the mean size is within the margin. Agreement between methods doesn't show that they're right.", "quantities": [{"quantity": "the mean surface energy of its two faces, against free HF and H2O at 0 K, in J/m²", "methods_and_checks": ["Single points, in VASP unless another code is named, on r²SCAN+rVV10 structures that the learned potential PET-MAD searched, at 0 K with static nuclei. One-shot HSE06 is HSE06's energy and levels on r²SCAN+rVV10's orbitals, without self-consistency. It hasn't been checked against measurements. A search with twice the effort, from another seed, found a lower form, by over 0.02 J/m², in 3 of 34 films with an ending or moved ions that keep their phase. The largest gain was 0.09 J/m², or 8% of their mean surface energy. The records give the forms so found, but a film with no such start may have missed as much."], "members": [{"member": "n = 1", "r²SCAN+rVV10": -0.019, "r²SCAN": -0.192, "PBEsol": -0.149, "LDA": -0.075, "one-shot HSE06": -0.249}, {"member": "n = 3", "r²SCAN+rVV10": -1.615, "r²SCAN": -1.742, "PBEsol": -1.494, "LDA": -1.6, "one-shot HSE06": -1.682}], "agreement": {"margin": 0.02, "all methods": {"on_each_member's_sign": {"agree": 1, "disagree": 0, "too_close_to_tell": 1}, "on_each_pair's_order": {"agree": 1, "disagree": 0}}, "r²SCAN against r²SCAN+rVV10": {"on_each_member's_sign": {"agree": 1, "disagree": 0, "too_close_to_tell": 1}, "on_each_pair's_order": {"agree": 1, "disagree": 0}, "mean_difference": -0.15, "mean_absolute_difference_as_percent_of_the_mean_size": 18.4, "mean_absolute_difference_in_changes_between_members_as_percent_of_their_mean_size": 2.9}, "PBEsol against r²SCAN+rVV10": {"on_each_member's_sign": {"agree": 1, "disagree": 0, "too_close_to_tell": 1}, "on_each_pair's_order": {"agree": 1, "disagree": 0}, "mean_difference": -0.0045, "mean_absolute_difference_as_percent_of_the_mean_size": 15.4, "mean_absolute_difference_in_changes_between_members_as_percent_of_their_mean_size": 15.7}, "LDA against r²SCAN+rVV10": {"on_each_member's_sign": {"agree": 1, "disagree": 0, "too_close_to_tell": 1}, "on_each_pair's_order": {"agree": 1, "disagree": 0}, "mean_difference": -0.0205, "mean_absolute_difference_as_percent_of_the_mean_size": 4.3, "mean_absolute_difference_in_changes_between_members_as_percent_of_their_mean_size": 4.4}, "one-shot HSE06 against r²SCAN+rVV10": {"on_each_member's_sign": {"agree": 1, "disagree": 0, "too_close_to_tell": 1}, "on_each_pair's_order": {"agree": 1, "disagree": 0}, "mean_difference": -0.148, "mean_absolute_difference_as_percent_of_the_mean_size": 18.2, "mean_absolute_difference_in_changes_between_members_as_percent_of_their_mean_size": 10.2}}}, {"quantity": "the film's energy over the compound's usual crystal, against free HF and H2O at 0 K, in meV per cation", "methods_and_checks": ["Single points, in VASP unless another code is named, on r²SCAN+rVV10 structures that the learned potential PET-MAD searched, at 0 K with static nuclei. One-shot HSE06 is HSE06's energy and levels on r²SCAN+rVV10's orbitals, without self-consistency. It hasn't been checked against measurements. A search with twice the effort, from another seed, found a lower form, by over 0.02 J/m², in 3 of 34 films with an ending or moved ions that keep their phase. The largest gain was 0.09 J/m², or 8% of their mean surface energy. The records give the forms so found, but a film with no such start may have missed as much."], "members": [{"member": "n = 1", "r²SCAN+rVV10": -5.3, "r²SCAN": -54.6, "PBEsol": -42.5, "LDA": -21.3, "one-shot HSE06": -70.9}, {"member": "n = 3", "r²SCAN+rVV10": -459.6, "r²SCAN": -495.6, "PBEsol": -425.2, "LDA": -455.2, "one-shot HSE06": -478.5}], "agreement": {"margin": 3.0, "all methods": {"on_each_member's_sign": {"agree": 2, "disagree": 0}, "on_each_pair's_order": {"agree": 1, "disagree": 0}}, "r²SCAN against r²SCAN+rVV10": {"on_each_member's_sign": {"agree": 2, "disagree": 0}, "on_each_pair's_order": {"agree": 1, "disagree": 0}, "mean_difference": -42.7, "mean_absolute_difference_as_percent_of_the_mean_size": 18.3, "mean_absolute_difference_in_changes_between_members_as_percent_of_their_mean_size": 2.9}, "PBEsol against r²SCAN+rVV10": {"on_each_member's_sign": {"agree": 2, "disagree": 0}, "on_each_pair's_order": {"agree": 1, "disagree": 0}, "mean_difference": -1.4, "mean_absolute_difference_as_percent_of_the_mean_size": 15.4, "mean_absolute_difference_in_changes_between_members_as_percent_of_their_mean_size": 15.8}, "LDA against r²SCAN+rVV10": {"on_each_member's_sign": {"agree": 2, "disagree": 0}, "on_each_pair's_order": {"agree": 1, "disagree": 0}, "mean_difference": -5.8, "mean_absolute_difference_as_percent_of_the_mean_size": 4.4, "mean_absolute_difference_in_changes_between_members_as_percent_of_their_mean_size": 4.5}, "one-shot HSE06 against r²SCAN+rVV10": {"on_each_member's_sign": {"agree": 2, "disagree": 0}, "on_each_pair's_order": {"agree": 1, "disagree": 0}, "mean_difference": -42.2, "mean_absolute_difference_as_percent_of_the_mean_size": 18.2, "mean_absolute_difference_in_changes_between_members_as_percent_of_their_mean_size": 10.3}}}, {"quantity": "the film's gap, in eV", "methods_and_checks": ["Single points, in VASP unless another code is named, on r²SCAN+rVV10 structures that the learned potential PET-MAD searched, at 0 K with static nuclei. One-shot HSE06 is HSE06's energy and levels on r²SCAN+rVV10's orbitals, without self-consistency. The crystals' ionisation energies in HSE06, one-shot or self-consistent, against 9 from photoemission on oxides and GaN: 7% off on average (our mark is 10%), and 3 are too large in size; the changes between them are 71% off (mark 50%), and 24 of 27 go the right way. This missed our marks. A search with twice the effort, from another seed, found a lower form, by over 0.02 J/m², in 3 of 34 films with an ending or moved ions that keep their phase. The largest gain was 0.09 J/m², or 8% of their mean surface energy. The records give the forms so found, but a film with no such start may have missed as much. One-shot gaps are wider than self-consistent ones by 10% in TiO2, 32% in CeO2, and within 5% of them in our other compounds that had both."], "members": [{"member": "n = 1", "r²SCAN+rVV10": 4.26, "one-shot HSE06": 5.49}, {"member": "n = 3", "r²SCAN+rVV10": 4.28, "one-shot HSE06": 5.52}], "agreement": {"margin": 0.05, "one-shot HSE06 against r²SCAN+rVV10": {"on_each_member's_sign": {"agree": 2, "disagree": 0}, "on_each_pair's_order": {"agree": 0, "disagree": 0, "too_close_to_tell": 1}, "mean_difference": 1.23, "mean_absolute_difference_as_percent_of_the_mean_size": 28.9, "mean_absolute_difference_in_changes_between_members_as_percent_of_their_mean_size": null}}}, {"quantity": "the crystal's ionisation energy through the film's faces, as their mean, in eV", "methods_and_checks": ["Single points, in VASP unless another code is named, on r²SCAN+rVV10 structures that the learned potential PET-MAD searched, at 0 K with static nuclei. One-shot HSE06 is HSE06's energy and levels on r²SCAN+rVV10's orbitals, without self-consistency. The crystals' ionisation energies in HSE06, one-shot or self-consistent, against 9 from photoemission on oxides and GaN: 7% off on average (our mark is 10%), and 3 are too large in size; the changes between them are 71% off (mark 50%), and 24 of 27 go the right way. This missed our marks. A search with twice the effort, from another seed, found a lower form, by over 0.02 J/m², in 3 of 34 films with an ending or moved ions that keep their phase. The largest gain was 0.09 J/m², or 8% of their mean surface energy. The records give the forms so found, but a film with no such start may have missed as much. One-shot gaps are wider than self-consistent ones by 10% in TiO2, 32% in CeO2, and within 5% of them in our other compounds that had both."], "members": [{"member": "n = 1", "r²SCAN+rVV10": 5.94, "one-shot HSE06": 6.66}, {"member": "n = 3", "r²SCAN+rVV10": 6.54, "one-shot HSE06": 7.26}], "agreement": {"margin": 0.05, "one-shot HSE06 against r²SCAN+rVV10": {"on_each_member's_sign": {"agree": 2, "disagree": 0}, "on_each_pair's_order": {"agree": 1, "disagree": 0}, "mean_difference": 0.72, "mean_absolute_difference_as_percent_of_the_mean_size": 11.5, "mean_absolute_difference_in_changes_between_members_as_percent_of_their_mean_size": 0.0}}}, {"quantity": "the energy of the change from the bare film, against free HF and H2O at 0 K, in eV for each (O replaced by 2 F)", "methods_and_checks": ["Single points, in VASP unless another code is named, on r²SCAN+rVV10 structures that the learned potential PET-MAD searched, at 0 K with static nuclei. One-shot HSE06 is HSE06's energy and levels on r²SCAN+rVV10's orbitals, without self-consistency. It hasn't been checked against measurements. A search with twice the effort, from another seed, found a lower form, by over 0.02 J/m², in 3 of 34 films with an ending or moved ions that keep their phase. The largest gain was 0.09 J/m², or 8% of their mean surface energy. The records give the forms so found, but a film with no such start may have missed as much."], "members": [{"member": "n = 1", "r²SCAN+rVV10": -3.248, "r²SCAN": -3.222, "PBEsol": -2.97, "LDA": -3.176, "one-shot HSE06": -3.152}, {"member": "n = 3", "r²SCAN+rVV10": -2.9, "r²SCAN": -2.838, "PBEsol": -2.521, "LDA": -2.795, "one-shot HSE06": -2.681}], "agreement": {"margin": 0.03, "all methods": {"on_each_member's_sign": {"agree": 2, "disagree": 0}, "on_each_pair's_order": {"agree": 1, "disagree": 0}}, "r²SCAN against r²SCAN+rVV10": {"on_each_member's_sign": {"agree": 2, "disagree": 0}, "on_each_pair's_order": {"agree": 1, "disagree": 0}, "mean_difference": 0.044, "mean_absolute_difference_as_percent_of_the_mean_size": 1.4, "mean_absolute_difference_in_changes_between_members_as_percent_of_their_mean_size": 10.3}, "PBEsol against r²SCAN+rVV10": {"on_each_member's_sign": {"agree": 2, "disagree": 0}, "on_each_pair's_order": {"agree": 1, "disagree": 0}, "mean_difference": 0.329, "mean_absolute_difference_as_percent_of_the_mean_size": 10.7, "mean_absolute_difference_in_changes_between_members_as_percent_of_their_mean_size": 29.0}, "LDA against r²SCAN+rVV10": {"on_each_member's_sign": {"agree": 2, "disagree": 0}, "on_each_pair's_order": {"agree": 1, "disagree": 0}, "mean_difference": 0.0885, "mean_absolute_difference_as_percent_of_the_mean_size": 2.9, "mean_absolute_difference_in_changes_between_members_as_percent_of_their_mean_size": 9.5}, "one-shot HSE06 against r²SCAN+rVV10": {"on_each_member's_sign": {"agree": 2, "disagree": 0}, "on_each_pair's_order": {"agree": 1, "disagree": 0}, "mean_difference": 0.157, "mean_absolute_difference_as_percent_of_the_mean_size": 5.1, "mean_absolute_difference_in_changes_between_members_as_percent_of_their_mean_size": 35.3}}}, {"quantity": "the mean surface stress, in N/m", "methods_and_checks": ["Single points, in VASP unless another code is named, on r²SCAN+rVV10 structures that the learned potential PET-MAD searched, at 0 K with static nuclei. One-shot HSE06 is HSE06's energy and levels on r²SCAN+rVV10's orbitals, without self-consistency. It hasn't been checked against measurements. A search with twice the effort, from another seed, found a lower form, by over 0.02 J/m², in 3 of 34 films with an ending or moved ions that keep their phase. The largest gain was 0.09 J/m², or 8% of their mean surface energy. The records give the forms so found, but a film with no such start may have missed as much."], "members": [{"member": "n = 1", "r²SCAN+rVV10": 0.88}, {"member": "n = 3", "r²SCAN+rVV10": 0.19}]}]}